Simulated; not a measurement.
{"formula": "LiCa2C3H", "space_group": "P4/mbm", "property": "point defect", "of": {"defect": "H vacancy"}, "method": {"name": "HSE06 supercell at one k-point, with the atoms held where r²SCAN left them after a search in PBEsol, and corrected for its size", "program": "VASP 6.6.1, with our DFT code for the band gap and the permittivities, our DFT code for the step to the valence-band top, and pydefect 0.10.1 for the correction", "known_error": "This sort of defect wasn't checked systematically, but donors' levels deeper than 0.1 eV were 0.3 eV from measured ones on average, and anion vacancies' 0.5 eV. Any check of this hybrid's levels against measurement, here or in the notes, used r²SCAN's step from the supercell's highest filled level to the valence-band top. None was repeated with the hybrid's own step, which is used here. That step is calculated in our DFT code, and is taken to be the same in VASP."}, "notes": ["Charges from +3 to −1 were calculated, in a supercell of 56 atoms whose images lie 9.6 Å apart. There, at one mean-value k-point, away from Γ, VASP relaxed 13 defect structures with PBEsol, and then, with r²SCAN, the best at each charge that the defect held. A relaxation stops, often at its first step in the second functional, once it is predicted to gain under 4 meV more in the first or 8 meV in the second, and that gain is counted. One that runs out of steps may have up to 50 meV left. The size correction (after Kumagai and Oba) uses a static permittivity of 13 to 45 by axis.", "The remaining notes are on the crystal's structure and ground state.", "The gap in r²SCAN is typically 20 to 30% too narrow, by our tests."], "values": {"host_band_gap_eV": 2.0, "stable_charges": [1, 0, -1], "transition_levels": [{"charges": "+1/0", "above_valence_band_eV": 0.47, "below_conduction_band_eV": 1.52}, {"charges": "0/-1", "above_valence_band_eV": 1.32, "below_conduction_band_eV": 0.68}]}, "structure": {"cell": {"a": 6.792, "c": 3.75}, "sites": [["Li", "2a", 0, 0, 0], ["Ca", "4h", 0.1815, 0.6815, 0.5], ["C", "2d", 0, 0.5, 0], ["C", "4g", 0.3624, 0.8624, 0], ["H", "2b", 0, 0, 0.5]], "relaxed_in": "r²SCAN", "starting_structure": "a measured one from the Crystallography Open Database"}, "ground_state": {"method": "r²SCAN", "program": "our DFT code", "energy_above_hull_meV_per_atom": 0, "magnetic_order": "none"}, "notes_on_the_results": {"notes": ["VASP then ran HSE06 on three of the defect's structures and on the perfect cell, with the atoms held. Those are the states that were stable in r²SCAN or might become so, and the hybrid hasn't tested any other charge. The valence-band top is the perfect cell's highest level, moved by HSE06's own step from its k-point to the true top, and the gap of 2.0 eV is HSE06's by our DFT code. The step from the perfect cell's highest filled level to the valence-band top is 0.66 eV, by two HSE06 runs in our DFT code on r²SCAN's structures: the perfect supercell at its one k-point, and the crystal's own cell on a k-mesh. Having only one k-point shifts that level, usually downwards through the exact exchange, and counting the step from it cancels that error.", "As the Fermi level rises through the gap, the defect's charge goes from +1 to 0, then −1. (+1/0) lies 0.47 eV above the valence-band top and 1.52 eV below the conduction-band bottom. (0/−1) lies 1.32 eV above the valence-band top and 0.68 eV below the conduction-band bottom.", "Counting from the valence-band top, the study from r²SCAN's energies, in the same gap, has (+1/0) at 0.45 eV; (0/−1) at 1.35 eV.", "At a charge of +1, its 2 nearest Li (at first 1.87 Å away) move about 0.1 Å outwards. At a charge of 0, with one unpaired electron and 72% of the atoms' spin on two Li and four Ca, its 2 nearest Li (at first 1.87 Å away) move by under 0.05 Å on average. At a charge of −1, its 2 nearest Li (at first 1.87 Å away) move about 0.05 Å inwards."]}, "run_times": {"this_property": ["Our DFT code, r²SCAN single point (14 atoms, 48 k-points): 9 s on 4 vCPUs (Intel Xeon).", "Our DFT code, HSE06 single point with band energies (14 atoms, 54 k-points, bands at 4 k-points): 40 s on 16 vCPUs (Intel Xeon).", "Our DFT code, r²SCAN single point with band energies (14 atoms, 108 k-points, bands at 4 k-points): 13 s on 4 vCPUs (Intel Xeon).", "Our DFT code, r²SCAN DFPT Γ-point phonons, permittivity and Born charges with their ground state (14 atoms, 80 k-points, further k-points of its own for the field's response): 19 s on 16 vCPUs (AMD EPYC).", "Our DFT code, r²SCAN DFPT Γ-point phonons with their ground state (14 atoms, 350 k-points): 35 s on 16 vCPUs (AMD EPYC).", "pydefect, finite-size charge corrections, 15 runs: 2 to 3 s each on 4 vCPUs (AMD EPYC), summing to 34 s.", "Our DFT code, HSE06 single point of the perfect supercell for the step to the valence-band top (56 atoms, 1 k-point): 17 s on 16 vCPUs (Intel Xeon).", "Our DFT code, HSE06 single point with band edges for the step to the valence-band top (14 atoms, 112 k-points): 28 s on 16 vCPUs (Intel Xeon).", "Its runs, timed or not, include those on the perfect crystal, and the semilocal search for the defect's structures."]}}